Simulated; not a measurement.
{"formula": "Y5Al3", "space_group": "I4/mcm", "property": "electric field gradients and quadrupole couplings", "method": {"name": "r²SCAN", "program": "dft", "known_error": "In our tests on 74 crystals, 83 quadrupole couplings of various elements lay typically 10% from the measured ones, and within 25% four times in five, though small ones can be far off."}, "notes": ["The gradients are for atoms at rest. Vzz is the tensor's principal value of largest size. A coupling is the size of eQVzz/h, for the isotope's tabulated quadrupole moment Q (Stone, IAEA, INDC(NDS)-0833, 2021). A site's number counts its element's sites in the structure's order."], "caution": "Some of these results are doubtful; see the notes after them.", "values": {"sites": {"Y1": {"Vzz_1e21_V_per_m2": 22.6, "asymmetry": 0.0}, "Y2": {"Vzz_1e21_V_per_m2": -4.07, "asymmetry": 0.14}, "Al1": {"Vzz_1e21_V_per_m2": 2.46, "asymmetry": 0.0, "Vzz_axis": "along c (towards a neighbouring Al)", "isotope": "27Al", "quadrupole_coupling_size_MHz": 8.74, "highest_NQR_line_MHz": 2.62}, "Al2": {"Vzz_1e21_V_per_m2": 0.72, "asymmetry": 0.8, "Vzz_axis": "along c", "isotope": "27Al", "quadrupole_coupling_size_MHz": 2.54, "highest_NQR_line_MHz": 0.693}}}, "structure": {"cell": {"a": 12.036, "c": 5.822}, "sites": [["Y", "4b", 0, 0.5, 0.25], ["Y", "16k", 0.0841, 0.2169, 0], ["Al", "4a", 0, 0, 0.25], ["Al", "8h", 0.1601, 0.6601, 0]], "relaxed_in": "r²SCAN", "starting_structure": "a calculated one from the Alexandria database"}, "ground_state": {"method": "r²SCAN", "program": "dft", "energy_above_hull_meV_per_atom": 3, "magnetic_order": "none"}, "notes_on_the_results": {"notes": ["By Löwdin's projections, Al1's p orbital along the axis of Vzz holds 0.69 electrons, and the two across it 0.95 each on average; Al2's p orbital along the axis of Vzz holds 0.90 electrons, and the two across it 0.90 each on average. These counts move charge from anions to cations, so they compare only between sites with like neighbours, and to about 0.03 electron. In our tests such counts followed large changes of a gradient, but not always those of about 10%.", "At Y1 and Y2, a coarser mesh of k-points may change the gradient by up to a quarter, or by 0.04 × 10²¹ V/m² where it is small.", "Where the asymmetry is near 1, Vzz's sign and axis say little."]}, "run_times": {"this_property": ["r²SCAN single point with electric field gradients (16 atoms, 648 k-points): 13 s on 16 vCPUs (AMD EPYC).", "r²SCAN single point with electric field gradients (16 atoms, 192 k-points): 19 s on 4 vCPUs (AMD EPYC).", "r²SCAN single point (16 atoms, 192 k-points): 25 s on 4 vCPUs (AMD EPYC).", "Together these used 6.4 vCPU-minutes."]}}